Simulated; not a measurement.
{"formula": "Sr2RhO4", "space_group": "I4/mmm", "property": "orbital make-up of the electronic states", "method": {"name": "r²SCAN, with Löwdin's projections of the states", "program": "our DFT code", "known_error": "In our tests on 61 crystals, our DFT code and VASP agreed within 0.05 eV on a centre and 1 point on a share nine times in ten, but another choice of orbitals often changes a share by 10 to 60% of itself, and typically moves a centre by 0.1 eV, or by 0.3 for an early metal's d and 0.7 for a metal's p."}, "notes": ["Our DFT code projects the states on free atoms' orbitals, made orthogonal by Löwdin's method, and our own script averages over energy, so counts and shares are approximate.", "A shell's centre is the mean energy of the middle 80% of its filled states, over all its element's atoms, and its marks are the means around their 10% and 90% points. Its count includes its share of the bonds, so a formally empty shell has one too.", "What a shell has below the lowest energy that is counted, as in the 2s bands of N, O and F, is left out, so its count can be short.", "Energies are from the Fermi level, and states are counted down to −12 eV. A shell may have gaps between its marks, so its centre is a mean and needn't be a level. Weight in a distant band can pull a mark far out, and the centre too.", "Densities of states are of both spins, and are converged to about 5%, except beside narrow peaks and in dips. Those at the Fermi level are averaged over about 0.1 eV, so beside a steep edge they take in its tail.", "The rest of the states lies in shells that aren't named, such as most elements' outer s, or in no orbital, as between the atoms. Most metals' empty p shells aren't projected on, so their neighbours' counts and shares take in part of that weight.", "The empty d shell of Sr is projected on for the shares, and not for the counts.", "The d shell of Sr is wide enough to take in part of the neighbours' states, so its weight at the Fermi level can be too high.", "The remaining notes are on the crystal's structure and ground state.", "A real form can lie above another if it is made at high pressure or temperature. DFT can also misrank two forms, as r²SCAN puts rutile above anatase, and hcp Co above bcc.", "Without a U, r²SCAN can turn an insulating oxide or halide with moments into a metal.", "r²SCAN can give a metal moments that are too large, or that the real one lacks, and can choose the wrong order."], "caution": "The crystal's structure or ground state is in some doubt; see the notes after the results.", "values": {"filled_shells": {"Rh 4d": {"electrons_per_atom": 6.9, "centre_eV": -3.86, "lower_mark_eV": -6.9, "upper_mark_eV": -0.5}, "O 2p": {"electrons_per_atom": 5.1, "centre_eV": -3.14, "lower_mark_eV": -6.1, "upper_mark_eV": -1.1}}, "states_at_the_fermi_level_per_eV_per_atom": 0.3, "mean_states_per_eV_per_atom_in_ranges_from_the_fermi_level": {"−1.5 to 0 eV": 0.46, "−0.3 to 0 eV": 0.27, "0 to 0.3 eV": 0.38, "0 to 1.5 eV": 0.17}, "shares_at_the_fermi_level_percent": {"Rh 4d": 56, "O 2p": 38, "Sr 4d": 4, "the rest": 3}, "states_at_the_fermi_level_per_eV_per_atom_of_its_element": {"Sr 4d": 0.037, "Rh 4d": 1.16, "O 2p": 0.2}}, "structure": {"cell": {"a": 3.889, "c": 12.643}, "sites": [["Sr", "4e", 0, 0, 0.3545], ["Rh", "2a", 0, 0, 0], ["O", "4c", 0, 0.5, 0], ["O", "4e", 0, 0, 0.162]], "relaxed_in": "r²SCAN", "starting_structure": "a calculated one from the Materials Project"}, "ground_state": {"method": "r²SCAN", "program": "our DFT code", "energy_above_hull_meV_per_atom": 12, "magnetic_order": "ferromagnetic", "kind_of_order_is_decided_in_this_method": false}, "notes_on_the_results": {"notes": ["Within 1.5 eV of the Fermi level the density of states, per eV and atom and averaged over about 0.1 eV, is highest (0.86) at −0.65 eV. It stays above half of that from −1.13 to −0.33 eV. Within 1.5 eV of the Fermi level it is lowest (0.091) at +0.95 eV.", "The remaining notes are on the crystal's structure and ground state.", "The crystal lies 12 meV per atom above another structure of this formula, one from the Materials Project in space group I4_1/acd.", "The magnetic order is undecided, since the lowest states are too close to rank with confidence.", "The ground state leaves out spin–orbit coupling, which is strong on Rh, and can change or remove the moments, and with them the order and any gap."]}, "run_times": {"this_property": ["Our DFT code, r²SCAN single point with density of states, 2 runs (7 atoms, 10×10×10 k-mesh, 18×18×18 k-mesh for the density of states, spin-polarised): 20 to 34 s each on 16 vCPUs (AMD EPYC).", "Of these, the runs added for the analysis of the shells (methods run: r²SCAN) used 5.3 vCPU-minutes.", "Of these, the runs added for the analysis of the Fermi level (methods run: r²SCAN) used 9.1 vCPU-minutes.", "A calculation may also rest on runs that weren't added for it."]}}